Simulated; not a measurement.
{"formula": "YSc2Cu", "space_group": "Cmcm", "property": "magnetic ground state among collinear orders", "method": {"name": "r²SCAN", "program": "dft", "known_error": "On metals with no moment on V to Ni or in an f shell in our tests, it told rightly whether a magnet has a net moment or is an antiferromagnet in 4 of 7, gave moments to 7 of 18 that have no magnetic order, and made weak magnets' moments several times too large. Its competing phases and elements may have used any of our builds. Put on one zero, their energies agreed within 0.13 meV per atom in nine of ten, but about one magnetic run in fifty ended in another state."}, "notes": ["The moments are spins alone, and a site's is that within a sphere whose radius is about 0.4 of its atom's shortest bond."], "caution": "Some of these results are doubtful; see the notes after them.", "structure": {"cell": {"a": 4.683, "b": 11.025, "c": 7.18}, "sites": [["Y", "4c", 0, 0.0526, 0.25], ["Sc", "8f", 0, 0.345, 0.038], ["Cu", "4c", 0, 0.7942, 0.25]], "relaxed_in": "r²SCAN", "starting_structure": "a calculated one from the Alexandria database"}, "values": {"magnetic_order": "antiferromagnetic", "kind_of_order_is_decided_in_this_method": true, "net_moment_μB_per_formula_unit": 0.0, "site_moments_μB": {"Y": [0.13, -0.13]}, "list_of_orders": [{"order": "the ground state's order", "energy_meV_per_magnetic_atom": -13.8}, {"order": "no moments", "energy_meV_per_magnetic_atom": 0}]}, "ground_state": {"method": "r²SCAN", "program": "dft", "energy_above_hull_meV_per_atom": 39}, "notes_on_the_results": {"notes": ["By their coarse meshes of k-points, the list's energies can be several meV off.", "Spins are parallel out to 3.77 Å, and opposed in all of the Y–Y pairs at 4.68 Å and in half at 5.99 Å. The spins form alternating (110) layers, 4.3 Å apart. Only some starts reach its moments, and DFT often gives such a metal moments that the real one lacks, so this one's may not be real.", "This is the lowest state found from eight collinear starts. The list's distances and energies, per Y, are from rougher runs with fewer k-points, on the structure relaxed from parallel spins. With the two compared states relaxed and with the full k-points, this state lies 15.0 meV per Y below the state without moments."]}}